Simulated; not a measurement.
{"formula": "Y3SbO7", "space_group": "P-1", "property": "refractive index and optical absorption", "method": {"name": "r²SCAN by independent particles, moved to HSE06's gap, without excitons, local fields, phonons or spin–orbit coupling", "program": "dft", "known_error": "In our tests on 54 crystals with direct gaps over 1.2 eV, it missed the refractive index measured below the gap by 3% on average, while Abbe numbers were about a quarter too high, and absorption near the edge was often only half the measured."}, "notes": ["If p, d or f levels of Sb form a band edge, spin–orbit coupling mixes them, which can brighten a weak or forbidden transition, though not one that parity forbids, and can shrink the spread between polarisations.", "The remaining notes are on the crystal's structure and ground state.", "The gap in r²SCAN is typically 20 to 30% too narrow, by our tests."], "structure": {"cell": {"a": 6.373, "b": 6.429, "c": 7.508, "alpha": 73.21, "beta": 89.81, "gamma": 81.93}, "sites": [["Y", "2i", 0.262, 0.4721, 0.3858], ["Y", "2i", 0.2647, 0.4652, 0.8831], ["Y", "2i", 0.4602, 0.9947, 0.2514], ["Sb", "1a", 0, 0, 0], ["Sb", "1b", 0, 0, 0.5], ["O", "2i", 0.0713, 0.6684, 0.6106], ["O", "2i", 0.0758, 0.6788, 0.047], ["O", "2i", 0.0971, 0.9356, 0.2669], ["O", "2i", 0.2886, 0.0635, 0.5165], ["O", "2i", 0.2902, 0.0664, 0.9528], ["O", "2i", 0.4412, 0.3513, 0.1656], ["O", "2i", 0.4548, 0.3612, 0.6573]], "relaxed_in": "r²SCAN", "starting_structure": "a guess, made by putting other elements into another crystal's structure, and relaxing or resizing it with learned potentials"}, "values": {"refractive_index_at_long_wavelengths": 1.92, "electronic_permittivity": 3.68, "refractive_index_at_589_nm": 1.95, "refractive_index_at_589_nm_by_polarisation": {"at 51° from a": 1.94, "at 30° from c": 1.94, "at 31° from b": 1.96}, "birefringence_at_long_wavelengths": 0.021, "birefringence_at_589_nm": 0.022, "abbe_number": 46, "onset_of_direct_absorption_at_1_per_μm_eV": 5.35, "onset_above_band_gap_eV": 0.29, "onset_of_direct_absorption_at_10_per_μm_eV": 5.88, "direct_absorption_at_589_nm_per_μm": 0, "efficiency_of_an_ideal_solar_cell_0.5_μm_thick_by_direct_absorption_percent": 0.0}, "ground_state": {"method": "r²SCAN", "program": "dft", "energy_above_hull_meV_per_atom": 0, "magnetic_order": "none"}, "notes_on_the_results": {"notes": ["Every transition is moved up by 1.03 eV, which makes the least direct gap 5.11 eV, as in HSE06. The band gap in HSE06 is 5.05 eV, and without phonons nothing is absorbed between the two.", "The transition across r²SCAN's least direct gap, at Γ, is weak: its Kane energy 2|p|²/m is 0.59 eV, as a mean over polarisations. The first transition at that point whose mean Kane energy is 1 eV or more lies 0.34 eV higher.", "Some polarisation reaches 1 per μm at 5.13 eV, and at 5.44 eV all of them do, a spread of 0.31 eV. The first polarisation lies at 20° from b and the last at 32° from a, 83° apart.", "Up to 12 eV, the mean ε₂, smoothed by 0.1 eV, has a peak of 6.3 at 10.1 eV.", "The onsets share the error of HSE06's gap. In our tests on crystals other than halides to which it gave 4 to 6 eV, HSE06 missed 14 measured band gaps by 0.4 eV on average, nearly always too narrow, and 28 edges of absorption by as much, either way."]}, "run_times": {"this_property": ["HSE06 single point with band energies (22 atoms, 18 k-points, bands at 8 k-points): 26 s on 16 vCPUs (AMD EPYC).", "r²SCAN single point with independent-particle optics (22 atoms, 72 k-points, 36-point k-mesh for the optics, 184 bands, k·p interpolation between the k-points): 40 s on 16 vCPUs (AMD EPYC).", "r²SCAN single point with independent-particle optics (22 atoms, 72 k-points, 1 k-point for the optics, 68 empty bands): 17 s on 16 vCPUs (AMD EPYC).", "Together these used 22 vCPU-minutes."]}}